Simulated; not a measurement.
{"material": "amorphous As₄₅Ge₂₅Se₃₀", "family": "selector and phase-change alloys", "design": {"base": "As", "second": "Se", "second_percent": 30, "third": "Ge", "third_percent": 25, "fourth": null, "fourth_percent": 0}, "nominal_atomic_percent": {"As": 45.0, "Ge": 25.0, "Se": 30.0}, "method": "One cell of this glass, which learned potentials quenched from the melt and DFT then relaxed. One cell's values scatter about the glass's. The melts were cooled under a load, which was chosen to bring six trial glasses near their measured densities. So fast a quench leaves more disorder than a real glass has, and the composition may really crystallise or unmix. VASP then calculated the cells in r²SCAN+rVV10 at one k-point, without spin. A cell counts as relaxed if no force is over 0.15 eV/Å. A learned potential proposes how the ions follow a strain or a field, and directions in which it slides are pinned. That can leave one cell's modulus a fifth too high. The moduli are Voigt's averages, an upper bound. Neighbours are counted within 0.4 Å of the sum of their covalent radii but not across four-membered rings, and their means are over the atoms. The mean bond length averages each kind of bond's median. The formation energy is from the elements' crystals and molecules, whose runs had their own cutoff and k-meshes, with no correction. The electrons' responses are plain r²SCAN's. The spectrum is of independent electrons on a finer mesh, with the empty bands raised by HSE06's shift. Tauc's line is fitted where α is 100,000 to 400,000 per cm. The index is at 1550 nm, from that spectrum alone. The index leaves out the defects' absorption, below the Tauc gap or under 0.25 eV in r²SCAN. A nearly gapless cell's index can be a fifth from the others'.", "check_against_measurements": {"summary": "Against measurements on chalcogenide films and glasses, this method's mean error, and its root-mean-square error in a change, were: density 3% low and 4% (32 cases, and 1 with no value); Young's modulus 14% low and 20% (32 cases); index 7% high and 11% (18 cases); dielectric constant κ 4% high and 24% (8 cases, and 2 with no value); Tauc gap 22% low and 29% (27 cases). Over amorphous materials of all sorts, they were 1% high and 2% for 50 bond lengths, and 1% high and 13% for 53 coordination numbers. Between like materials the Tauc gap did no better than predicting no change. There were too few cases to judge dielectric constant κ. No formation energy or thermal conductivity was compared.", "properties": {"density": {"bar": "met", "least_change_taken_as_resolved": "10%"}, "Young's modulus": {"bar": "missed, with an error in a change of 20%, against a bar of 13% and 44% for predicting no change", "least_change_taken_as_resolved": "22%"}, "refractive index": {"bar": "missed, with an error in a change of 11%, against a bar of 3.5% and 22% for predicting no change", "least_change_taken_as_resolved": "13%"}, "mean bond length": {"bar": "missed, with an error in a change of 2.7% among films, against a bar of 2% and 22% for predicting no change", "least_change_taken_as_resolved": "4%"}, "mean coordination number": {"bar": "missed, with an error in a change of 13% (15% among films), against a bar of 10% and 69% for predicting no change", "least_change_taken_as_resolved": "17%"}}, "failed": {"Tauc gap, between like materials": "an error in a change of 29%, against a bar of 9% and 24% for predicting no change"}}, "atoms_in_the_cell": {"As": 46, "Ge": 25, "Se": 30}, "density_g_per_cm3": 4.619, "youngs_modulus_gpa": 28.792, "mean_coordination": 2.95, "mean_bond_length_angstrom": 2.449, "formation_energy_ev_per_atom": -0.026, "bulk_modulus_gpa": 22.676, "shear_modulus_gpa": 11.174, "failures": [], "structure_from_the_learned_potential": {"cubic_cell_side_angstrom": 13.817, "positions_angstrom": {"As": [[0.569, 11.57, 9.52], [6.545, 13.805, 4.172], [5.019, 2.67, 10.35], [6.566, 5.291, 0.543], [1.926, 8.669, 7.604], [5.177, 11.72, 4.316], [9.317, 6.027, 9.122], [2.261, 12.021, 1.01], [0.515, 7.461, 9.284], [4.925, 2.535, 12.824], [7.456, 0.609, 11.078], [0.818, 7.942, 4.415], [6.457, 6.221, 6.743], [10.372, 0.674, 4.077], [3.22, 8.689, 4.487], [7.335, 7.447, 8.672], [7.56, 10.81, 7.655], [2.833, 12.219, 4.876], [8.336, 6.844, 3.864], [9.42, 12.297, 6.962], [6.368, 4.703, 10.284], [11.269, 9.822, 8.872], [2.778, 1.352, 12.952], [2.381, 5.23, 0.956], [8.481, 0.534, 7.871], [9.432, 6.194, 11.577], [0.611, 12.015, 11.967], [8.32, 3.761, 9.186], [8.758, 8.745, 7.101], [10.244, 1.874, 6.773], [4.058, 8.808, 2.106], [13.246, 9.88, 12.629], [8.431, 2.101, 12.809], [11.847, 6.534, 2.095], [8.737, 12.668, 4.639], [7.733, 4.456, 12.298], [11.535, 3.0, 2.327], [3.641, 13.44, 11.415], [9.473, 13.006, 10.976], [4.093, 6.448, 7.447], [10.629, 2.308, 11.687], [1.349, 2.65, 11.328], [2.893, 11.381, 12.508], [9.766, 1.322, 1.815], [2.736, 10.598, 8.955], [7.282, 8.702, 5.109]], "Ge": [[10.978, 2.388, 9.148], [0.747, 4.12, 13.199], [4.324, 4.863, 13.363], [3.085, 4.15, 10.389], [6.399, 0.605, 6.556], [11.37, 4.673, 11.505], [10.749, 7.347, 4.219], [3.26, 3.918, 2.856], [12.439, 7.89, 7.669], [7.311, 3.991, 7.017], [2.345, 0.812, 4.489], [13.324, 9.503, 10.203], [11.114, 13.552, 0.389], [5.891, 12.907, 12.292], [1.902, 9.602, 1.265], [2.155, 2.614, 6.334], [12.578, 13.445, 3.679], [8.216, 11.028, 10.075], [3.596, 6.293, 5.004], [13.531, 0.601, 7.258], [4.464, 11.369, 1.949], [3.134, 12.435, 7.311], [12.582, 0.854, 12.448], [8.768, 10.304, 4.009], [8.523, 8.049, 1.676]], "Se": [[0.027, 9.477, 6.253], [6.869, 7.561, 0.009], [9.62, 12.003, 13.147], [2.468, 4.814, 8.176], [13.037, 5.875, 12.703], [12.447, 4.274, 9.404], [6.277, 10.677, 11.42], [10.737, 8.128, 0.745], [13.805, 9.278, 2.658], [12.141, 11.95, 1.863], [5.266, 13.074, 8.148], [1.728, 4.756, 4.546], [9.697, 9.179, 10.575], [11.679, 6.207, 6.141], [13.181, 12.54, 5.813], [12.138, 0.226, 9.108], [8.05, 10.358, 1.782], [9.067, 3.55, 5.492], [5.177, 5.222, 3.54], [13.469, 2.729, 6.331], [3.621, 6.2, 11.509], [6.073, 12.85, 0.856], [1.953, 0.572, 8.184], [3.951, 1.639, 2.86], [11.025, 9.722, 4.518], [1.344, 8.493, 13.051], [10.182, 4.808, 1.626], [13.181, 2.446, 0.465], [5.354, 2.718, 6.662], [0.587, 0.893, 2.89]]}}, "structure_relaxed_by_dft": {"cubic_cell_side_angstrom": 13.999, "positions_angstrom": {"As": [[0.574, 11.683, 9.624], [6.633, 13.894, 4.316], [5.392, 2.856, 10.685], [6.626, 5.08, 0.747], [1.823, 8.77, 7.781], [5.198, 11.871, 4.393], [9.616, 5.95, 8.941], [2.26, 12.22, 0.965], [0.322, 7.581, 9.403], [5.096, 2.463, 13.086], [7.537, 0.451, 11.208], [0.73, 8.287, 4.532], [6.509, 6.27, 6.942], [11.276, 1.828, 3.579], [3.148, 8.902, 4.573], [7.594, 7.439, 8.818], [7.531, 10.956, 7.828], [2.866, 12.499, 4.887], [8.367, 7.034, 4.103], [9.379, 12.434, 7.04], [6.768, 4.898, 10.873], [11.368, 10.102, 9.016], [2.987, 1.238, 13.015], [2.34, 5.023, 1.011], [8.471, 0.476, 8.01], [10.102, 6.394, 11.304], [0.634, 12.176, 12.097], [8.431, 3.837, 9.453], [8.816, 8.923, 7.244], [10.147, 1.853, 6.809], [3.912, 8.953, 2.201], [13.313, 10.101, 12.826], [8.648, 1.996, 12.857], [11.724, 6.574, 2.339], [8.907, 12.957, 4.666], [8.213, 4.484, 12.831], [11.518, 3.206, 1.535], [3.775, 13.437, 11.501], [9.526, 13.018, 11.113], [4.204, 6.744, 7.636], [10.819, 2.264, 11.633], [1.656, 2.605, 11.38], [2.916, 11.44, 12.679], [9.88, 1.36, 1.611], [2.739, 10.699, 9.085], [7.322, 8.943, 5.265]], "Ge": [[11.167, 2.269, 9.09], [0.813, 3.693, 13.406], [4.4, 4.75, 13.739], [3.364, 4.232, 10.61], [6.407, 0.592, 6.683], [11.701, 4.607, 11.374], [10.762, 7.626, 4.385], [3.356, 4.067, 3.047], [12.504, 8.2, 7.772], [7.194, 3.99, 7.367], [2.608, 0.997, 4.636], [13.411, 9.667, 10.38], [11.229, 13.763, 0.181], [6.005, 12.915, 12.457], [1.787, 9.81, 1.311], [2.092, 2.62, 6.616], [13.078, 0.217, 3.31], [8.261, 11.11, 10.206], [3.575, 6.5, 5.205], [13.595, 0.483, 7.031], [4.43, 11.545, 2.02], [3.111, 12.525, 7.349], [12.682, 0.559, 12.234], [8.734, 10.591, 4.137], [8.484, 8.1, 1.845]], "Se": [[13.989, 9.815, 6.483], [6.861, 7.404, 0.235], [9.671, 12.101, 13.332], [2.724, 4.975, 8.418], [13.267, 5.464, 12.952], [12.774, 4.039, 9.293], [6.4, 10.676, 11.644], [10.683, 8.133, 0.873], [13.867, 9.525, 2.73], [12.464, 12.463, 1.795], [5.211, 13.223, 8.244], [1.808, 4.853, 4.755], [9.807, 9.273, 10.615], [11.908, 6.505, 6.214], [13.316, 12.869, 5.311], [12.112, 0.026, 8.817], [7.96, 10.42, 1.905], [8.895, 3.612, 5.742], [5.167, 5.57, 3.687], [13.575, 2.651, 6.197], [3.713, 6.181, 11.934], [6.038, 12.967, 0.858], [1.755, 0.396, 8.178], [4.369, 1.929, 3.184], [11.037, 9.988, 4.516], [1.16, 8.625, 13.312], [9.982, 4.921, 2.44], [13.685, 1.719, 0.174], [5.274, 2.685, 6.905], [1.183, 1.169, 2.736]]}}, "run_times": ["melt and quench on a learned NEP in LAMMPS, and an anneal on PET-MAD-S 1.6, 6 runs (97 to 101 atoms): 1,034 to 1,129 s each on 4 vCPUs (AMD EPYC).", "r²SCAN+rVV10 relaxation in VASP, 6 runs (97 to 101 atoms): 365 to 800 s each on 16 vCPUs (AMD EPYC).", "r²SCAN response to a field in VASP, 2 runs (97 to 101 atoms): 2,022 to 14,289 s each on 16 vCPUs (AMD EPYC).", "r²SCAN+rVV10 elastic constants in VASP, 6 runs (97 to 101 atoms): 551 to 965 s each on 16 vCPUs (AMD EPYC, Intel Xeon).", "HSE06 levels in VASP, 4 runs (97 to 101 atoms): 110 to 212 s each on 16 vCPUs (AMD EPYC, Intel Xeon).", "r²SCAN optical spectrum in VASP, 4 runs (97 to 101 atoms): 431 to 613 s each on 16 vCPUs (AMD EPYC).", "r²SCAN response to a field in VASP, with no result, 2 runs: 74 to 99 s each on 16 vCPUs (AMD EPYC).", "r²SCAN+rVV10 force constants in VASP (101 atoms): 624 s on 16 vCPUs (AMD EPYC)."]}